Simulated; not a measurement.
{"formula": "Zr9Ni2P4", "space_group": "P4/mbm", "property": "plasma frequency and Fermi velocity", "method": {"name": "r²SCAN", "program": "The DFT code and BoltzTraP2 26.3.1", "known_error": "In our tests on 28 metals, its plasma frequencies missed the measured ones by 13% in the median and were mostly too high, most of all in the magnets Fe and FeSn, at 1.7 and 2.6 times the measured."}, "notes": ["BoltzTraP2 interpolated the bands from 714 irreducible k-points. The sums over the Fermi surface are at 300 K, without spin–orbit coupling. The plasma frequency is Drude's, unscreened. All electrons are taken to have one mean free path λ, which isn't calculated. Correlations that make electrons heavier are left out."], "values": {"plasma_frequency_eV": 2.15, "rms_fermi_velocity_1e5_m_per_s": 1.82, "resistivity_times_mean_free_path_1e-16_ohm_m2": 21.1, "lowest_plasma_frequency_eV": 1.8, "highest_plasma_frequency_eV": 2.73, "resistivity_times_mean_free_path_along_best_axis_1e-16_ohm_m2": 13.6, "resistivity_times_mean_free_path_along_worst_axis_1e-16_ohm_m2": 29.2}, "structure": {"cell": {"a": 12.046, "c": 3.692}, "sites": [["Zr", "2a", 0, 0, 0], ["Zr", "4g", 0.0963, 0.5963, 0], ["Zr", "4h", 0.3808, 0.8808, 0.5], ["Zr", "8j", 0.1039, 0.8185, 0.5], ["Ni", "4g", 0.2545, 0.7545, 0], ["P", "8i", 0.0564, 0.2246, 0]], "relaxed_in": "r²SCAN", "starting_structure": "a measured one from the Crystallography Open Database"}, "ground_state": {"method": "r²SCAN", "program": "dft", "energy_above_hull_meV_per_atom": 0, "magnetic_order": "none"}, "notes_on_the_results": {"notes": ["The plasma frequency is 1.80 eV in the ab plane and 2.73 along c, with a root mean square of 2.15. On their own k-mesh, these sums have 0.96 states per eV and atom at the Fermi level.", "The resistivity times λ is 29.2 × 10⁻¹⁶ Ω m² in the ab plane and 13.6 along c, with a harmonic mean of 21.1."]}, "run_times": {"this_property": ["r²SCAN single point with band energies, 10 runs (30 atoms, 108 k-points): from 23 s (bands at 27 k-points) to 2.4 min (bands at 357 k-points) on 16 vCPUs (AMD EPYC), summing to 16 min.", "BoltzTraP2, band interpolation and Boltzmann transport, 5 runs (30 atoms, 18 bands): from 4 s (27 irreducible k-points) to 10 s (714 irreducible k-points) on 4 vCPUs (AMD EPYC), summing to 29 s.", "Together these used 4.2 vCPU-hours."]}}